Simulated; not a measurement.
{"formula": "MgZn3O4", "space_group": "Pmn2_1", "property": "surface energy and band edges", "of": {"face": "(0 1 0)", "termination": "Zn2O2, with MgZnO2 at 0.94 Å beneath it as cut"}, "method": {"name": "r²SCAN on a slab, with HSE06 for the band edges that are marked so", "program": "dft", "known_error": "In our tests on ten faces, ionisation energies were on average 0.4 eV off in HSE06 and 0.8 in r²SCAN, and up to 1.1 and 1.7 too low (MgO), and seven faces' affinities 0.3 and 0.4 eV off on average, and up to 0.9 and 1.2; the surface energy is untested."}, "notes": ["The band edges are the crystal's own, and leave out the face's states in the gap.", "The cut breaks 11.9 Zn–O (1.97 Å) bonds per nm², for the two new faces together.", "The slab is bare and stoichiometric. A learned potential (PET-OMat) chose its cut and starting positions, from which r²SCAN relaxed it, with its middle held. A reconstruction may have been missed.", "The remaining notes are on the crystal's structure and ground state.", "The gap of an oxide of Zn, Cd, In or tetravalent Sn in r²SCAN is often half the real one."], "values": {"surface_energy_J_per_m2": 1.15, "ionisation_energy_eV": 6.43, "electron_affinity_eV": 4.48, "ionisation_energy_hse06_eV": 7.24, "electron_affinity_hse06_eV": 4.03, "gap_at_face_eV": 1.65, "filled_surface_states_above_valence_top_eV": 0.3, "tensile_surface_stress_averaged_over_directions_N_per_m": -1.5, "outer_atoms_move_out_from_slab_middle_A": {"O": -0.05, "Zn": -0.31}}, "structure": {"cell": {"a": 6.486, "b": 5.617, "c": 5.187}, "sites": [["Mg", "2a", 0, 0.1659, 0], ["Zn", "2a", 0, 0.8307, 0.4997], ["Zn", "4b", 0.2499, 0.3342, 0.5], ["O", "2a", 0, 0.1657, 0.6195], ["O", "2a", 0, 0.8339, 0.1175], ["O", "4b", 0.2487, 0.3326, 0.1178]], "relaxed_in": "r²SCAN", "starting_structure": "a calculated one from the Alexandria database", "slab": {"atoms": 48, "thickness_A": 16.9, "surface_cell": {"a": 5.19, "b": 6.49, "gamma": 90.0}}}, "ground_state": {"method": "r²SCAN", "program": "dft", "energy_above_hull_meV_per_atom": 24, "magnetic_order": "none"}, "run_times": {"this_property": ["The learned potential PET-OMat, first guess at the structure, which DFT may not use (16 atoms): 10 s on 4 vCPUs (AMD EPYC).", "The learned potential PET-OMat, screening and relaxations of candidate slabs, 3 runs (at most 128 atoms): from 33 s (1 face) to 4.2 min (13 faces) on 16 vCPUs (Intel Xeon), summing to 5.9 min.", "r²SCAN relaxation in a fixed cell, 6 runs (cell with vacuum): from 16 s (32 atoms, 12 k-points, 4 steps) to 33 s (80 atoms, 8 k-points, 4 steps) on 16 vCPUs (AMD EPYC), summing to 2.3 min.", "r²SCAN single point, 7 runs: from 9 s (16 atoms, 72 k-points) to 39 s (32 atoms, 16 k-points, cell with vacuum) on 4 vCPUs (AMD EPYC), summing to 2.2 min.", "r²SCAN single point, 6 runs (cell with vacuum): from 14 s (32 atoms, 16 k-points) to 35 s (80 atoms, 12 k-points) on 16 vCPUs (AMD EPYC), summing to 2.2 min.", "r²SCAN single point with band energies, 3 runs (cell with vacuum): from 49 s (48 atoms, 16 k-points, bands at 22 k-points) to 88 s (80 atoms, 12 k-points, bands at 22 k-points) on 16 vCPUs (AMD EPYC), summing to 3.3 min.", "r²SCAN single point with band energies, 2 runs (16 atoms, bands at 1 k-point): 10 s (32 k-points) and 13 s (54 k-points) on 4 vCPUs (AMD EPYC).", "HSE06 single point with band energies (16 atoms, 54 k-points, bands at 1 k-point): 24 s on 16 vCPUs (AMD EPYC).", "HSE06 single point, 3 runs (cell with vacuum): from 2.3 min (32 atoms, 6 k-points) to 11 min (48 atoms, 6 k-points) on 16 vCPUs (AMD EPYC), summing to 18 min.", "Together these used 8.7 vCPU-hours.", "These runs were for 3 cuts of its faces together."]}}